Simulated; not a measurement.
{"step": "Ti(CH3)* + H* → Ti* + CH4*", "face": "Ti₅Si₃(0001)", "about": "Part of a network of reactions for the thermal atomic layer deposition of Ti5Si3 on itself. The slab was cut from the crystal at rev-vdW-DF2's lattice (a = 7.444, c = 5.105 Å), and is 7.7 Å thick, with its lowest 53% of atoms held and Si and Ti outermost. In rev-vdW-DF2 it had the lowest surface energy of 13 endings of 3 low-index faces that aren't polar, each in its smallest cell, at chemical potentials midway between those of the film's equilibria with its two neighbouring solids. It's a magnet in rev-vdW-DF2, with up to 0.3 μB on an atom, and the learned potentials that proposed its structures take no spin. In rev-vdW-DF2's tests of this slab with Cl, CO and an adatom, a finer k-mesh than the energies' moved an energy of adsorption by up to 0.005 eV (0.2%), and more held layers by 0.08 eV (3.8%), where the percentages are of those energies' mean size. The moments lie in the slab's held underside, and the calculated crystal has none. They vary by a few μB a cell with the method and the k-mesh, at little cost in energy. r²SCAN+rVV10 would make the clean slab a stronger magnet, and 10 meV an atom lower than without spin, but that state isn't used.", "method": "Plane-wave PAW DFT in our DFT code. rev-vdW-DF2 made the structures and vibrations, from starts that learned potentials proposed, and r²SCAN+rVV10, optB88-vdW and RPBE are single points on those structures. optB88-vdW is close kin to rev-vdW-DF2, so their agreement shows little, and RPBE has no dispersion, so it binds large fragments too weakly. A star marks what is adsorbed. Each fragment is alone in its cell on a clean face, where a film that grows is crowded and rough. Energies are electronic, with no zero-point energy unless they say so. The slab is Ti54Si36, with its lowest 48 atoms held, in a cell of 1.44 nm² by 25 Å, with a dipole correction. Its k-mesh is 2×2 shifted for structures and 3×3 shifted for energies, which are extrapolated from a Gaussian smearing of 0.2 eV. Each energy had a search for lower electronic states. rev-vdW-DF2's also tested for a magnet, and the other methods have spin only where it found one. Wavenumbers are with the slab held still, so by the reduced mass the stretch of a bond to one of its atoms is too low, by up to about half where that atom is much the lighter. Reactants and products are each at their lowest found, and apart, from runs that aren't among those timed here. Atoms count as bonded within 1.22 times the sum of their covalent radii plus 0.1 Å, and hollows of different stacking aren't told apart.", "search": "The learned potential PET-MAD began 18 scans and 40 guesses with the bonds half made, and refined the lowest, which it also tried at 24 other places. Another learned potential climbed from 32 copies of the lowest tops. DFT tried 1 of the lowest paths, and a lower one may exist. Moves between sites and conformers are taken to be faster than the step. One calculator jumped between all these structures, which is the likely cause of any warning on its trajectory's energy.", "known_errors": ["Against 15 barriers of small molecules on Ru, Rh, Ir and NiAl, derived from measurements (three are those of functionals that match molecular beams, one of them RPBE), the mean absolute error was 0.41 eV (46% of the mean size) in rev-vdW-DF2, 0.50 (55%) in r²SCAN+rVV10, 0.35 (39%) in optB88-vdW and 0.16 (18%) in RPBE. On average rev-vdW-DF2 put the 7 from the gas 0.56 eV (77%) too low, the 5 splittings on the surface 0.29 eV (31%) too low and the 3 recombinations 0.28 eV (22%) too high. In rev-vdW-DF2, 29 differences between them of over 0.2 eV (0.87 on average) were 58% off, and 86% had the right sign. So rev-vdW-DF2 missed our pass mark (0.2 eV and 25%, with differences under 50% off and 85% right in sign). RPBE met it. Trends between faces are barely tested. No measured case had a halogen, a precursor or a large ligand, or was on Mo or a silicide.", "In all 26 whole reactions that were checked against tabulated enthalpies (of metal halides, carbonyls and RuO₄), all four methods put the way from the gaseous precursor to the film too far uphill, by a mean 1.6 to 1.9 eV a molecule (47% to 57% of the mean size). Their spread doesn't show this error, and how it's shared among the steps is unknown.", "A random 162 steps were searched again on PET-MAD alone, about three times as hard and from another seed. In rev-vdW-DF2 its top was over 0.1 eV lower (about 14% of a typical barrier) in 24, and that much higher in 11. Only 10 of the lower ones were converged saddles that lead to the products, and those were at most 0.5 eV lower.", "As a test of the program alone, VASP made r²SCAN+rVV10 single points on the same structures for 1099 steps of smaller fragments without spin. Its barriers differed from our DFT code's by a mean 0.004 eV (0.6% of their mean size), and by at most 0.03."], "outcome": "The top is a saddle that was converged on DFT's forces, with a negative curvature along its mode. DFT relaxations from its two sides gave the structures before and after it. Those could stop at 0.05 eV/Å, so either may be a shelf and no true minimum. It's the highest point of a path of several stages, not all of which DFT followed.", "top_above_the_reactants_eV": {"rev-vdW-DF2": 1.67, "r²SCAN+rVV10": 1.76, "optB88-vdW": 1.68, "RPBE": 1.48, "range": "0.28 eV, 17% of their mean size (0.09 eV without RPBE)"}, "reaction_energy_eV": {"rev-vdW-DF2": 1.31, "r²SCAN+rVV10": 1.44, "optB88-vdW": 1.27, "RPBE": 1.05, "range": "0.39 eV, 31% of their mean size (0.17 eV without RPBE)", "signs": "agree"}, "rates": {"about": "By transition-state theory, at kT/h over the highest in free energy of the top and the two sides, with no tunnelling, diffusion or count of equivalent paths. Where two fragments meet, a constant is per site, and is to be multiplied by both coverages. The adsorbate's atoms vibrate harmonically on a rigid slab, with imaginary modes and those under 50 cm⁻¹ raised to that, which understates the entropy of what is loosely bound.", "°C": [200, 300, 400], "forward": {"rev-vdW-DF2_zero_point_change_to_the_top_eV": -0.02, "rev-vdW-DF2_prefactor_over_the_top_at_300_°C_per_s": "1.5e+13", "log10_rate_constant_per_s": {"rev-vdW-DF2": [-4.4, -1.3, 0.9], "r²SCAN+rVV10": [-5.3, -2.0, 0.3], "optB88-vdW": [-4.5, -1.4, 0.8], "RPBE": [-2.4, 0.4, 2.3], "range": [2.9, 2.4, 2.0], "range_without_RPBE": [0.9, 0.7, 0.6]}}, "backward": {"rev-vdW-DF2_zero_point_change_to_the_top_eV": -0.15, "rev-vdW-DF2_prefactor_over_the_top_at_300_°C_per_s": "5.9e+11", "log10_rate_constant_per_s": {"rev-vdW-DF2": [9.5, 9.9, 10.2], "r²SCAN+rVV10": [10.0, 10.3, 10.6], "optB88-vdW": [9.1, 9.5, 9.9], "RPBE": [8.9, 9.4, 9.7], "range": [1.1, 0.9, 0.9], "range_without_RPBE": [0.9, 0.8, 0.7]}}}, "in_rev-vdW-DF2": {"apart": {"Ti(CH3)*": "Ti to 3 Si and 4 Ti; C to 1 Ti", "H*": "H to 3 Ti", "Ti*": "Ti to 3 Si and 4 Ti", "CH4*": "no bond to the slab"}, "along_the_path": {"before": {"eV_against_the_top_on_the_structures_mesh": -0.56, "parting_Ti1–C2_Å": 2.07, "forming_C2–H6_Å": 2.7, "bonded": "Ti to 3 Si and 4 Ti; H to 1 Ti"}, "top": {"eV_against_the_top_on_the_structures_mesh": 0.0, "parting_Ti1–C2_Å": 2.12, "forming_C2–H6_Å": 1.53, "bonded": "Ti to 3 Si and 4 Ti"}, "after": {"eV_against_the_top_on_the_structures_mesh": -0.57, "parting_Ti1–C2_Å": 2.39, "forming_C2–H6_Å": 1.11, "bonded": "Ti to 3 Si and 4 Ti"}}, "at_the_top": {"bonds_to_the_slab_Å": {"Ti1–Si(s)": [2.55, 2.58, 2.75], "Ti1–Ti(s)": [2.6, 2.86, 3.31, 3.37]}, "own_bonds_Å": {"Ti1–C2": 2.12, "C2–H3": 1.11, "C2–H4": 1.09, "C2–H5": 1.11, "Ti1–H6": 1.78}, "bader_charge_e": 0.65, "bader_charges_e": {"Ti1": 1.11, "C2": -0.3, "H3": 0.0, "H4": 0.06, "H5": 0.0, "H6": -0.22}, "work_function_eV": {"clean": 4.54, "with_it": 4.14}, "d_band_centre_of_the_bonded_atoms_when_clean_eV": 1.02, "moment_of_the_cell_μB": {"clean": 2.07, "with_it": 0.01}, "largest_move_of_a_slab_atom_Å": 0.19, "wavenumbers_cm-1": "1025i 97 118 157 198 203 221 389 414 724 790 1129 1349 1404 1637 2804 2891 3077", "structure_Å": "Ti1 0.00 0.00 1.31; C2 -0.08 -0.82 3.26; H3 0.90 -0.31 3.45; H4 -0.15 -1.70 3.90; H5 -0.92 -0.13 3.48; H6 -0.20 -1.64 1.97; Ti(s) 0.02 0.24 -1.28; Ti(s) -2.15 2.09 -0.22; Ti(s) 2.70 1.15 -0.22; Ti(s) -0.46 -2.48 -0.05; Si(s) -2.14 -0.58 -0.01; Si(s) 0.35 2.46 0.13; Si(s) 1.82 -1.22 0.00"}}, "doubts": ["Some of these results are doubtful; see the notes after them."], "notes_on_the_results": {"doubts": ["Ti(CH3)* has no spin in r²SCAN+rVV10, which would make the slab a stronger magnet. Its energy includes rev-vdW-DF2's change with spin less the clean slab's, of -0.05 eV.", "Ti(CH3)* had the program's warning on its electronic state: changed order, unconfirmed state.", "H* has no spin in r²SCAN+rVV10, which would make the slab a stronger magnet. Its energy includes rev-vdW-DF2's change with spin less the clean slab's, of -0.03 eV.", "H* had the program's warning on its electronic state: changed order, unconfirmed state.", "Ti* has no spin in r²SCAN+rVV10, which would make the slab a stronger magnet. Its energy includes rev-vdW-DF2's change with spin less the clean slab's, of -0.09 eV.", "CH4* has no spin in r²SCAN+rVV10, which would make the slab a stronger magnet. Its energy includes rev-vdW-DF2's change with spin less the clean slab's, of -0.01 eV.", "CH4* had the program's warning on its electronic state: unconfirmed state.", "The top has no spin in r²SCAN+rVV10, which would make the slab a stronger magnet. Its energy includes rev-vdW-DF2's change with spin less the clean slab's, of -0.03 eV.", "The top had the program's warning on its electronic state: changed order, unconfirmed state."]}, "run_times": ["a search for a fragment's poses with the learned potential PET-MAD (95 atoms): 324 s on 16 vCPUs (AMD EPYC).", "a search for a step's saddles with the learned potential PET-MAD (96 atoms): 2,806 s on 16 vCPUs (AMD EPYC).", "rev-vdW-DF2 search for a saddle and its ends in our DFT code, with the learned potential PET-MAD choosing the steps (96 atoms): 1,757 s on 16 vCPUs (AMD EPYC).", "rev-vdW-DF2 relaxation of a slab in our DFT code (90 atoms): 360 s on 16 vCPUs (AMD EPYC).", "rev-vdW-DF2 single point on a slab in our DFT code, with a search for lower electronic states, 5 runs (90 to 96 atoms): 38 to 9,352 s each on 16 vCPUs (AMD EPYC, Intel Xeon).", "r²SCAN+rVV10 single point on a slab in our DFT code, with a search for lower electronic states, 2 runs (90 to 96 atoms): 277 to 334 s each on 16 vCPUs (Intel Xeon).", "optB88-vdW single point on a slab in our DFT code, with a search for lower electronic states, 2 runs (90 to 96 atoms): 889 to 3,695 s each on 16 vCPUs (AMD EPYC, Intel Xeon).", "RPBE single point on a slab in our DFT code, with a search for lower electronic states, 2 runs (90 to 96 atoms): 1,175 to 1,404 s each on 16 vCPUs (AMD EPYC, Intel Xeon).", "searches for saddles and their ends with a learned potential, and not DFT (96 atoms): 22 s on one shared H100.", "rev-vdW-DF2 force constants of an adsorbate by finite differences in our DFT code (96 atoms): 1,843 s on 16 vCPUs (AMD EPYC)."]}